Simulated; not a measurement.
{"formula": "LiNb8O14", "space_group": "Pbam", "property": "magnetic ground state among collinear orders", "method": {"name": "r²SCAN", "program": "dft", "known_error": "On oxides and halides that come out as metals without a U in our tests, it told rightly whether a magnet has a net moment or is an antiferromagnet in 25 of 44, and gave moments to 32 of 38 that have no magnetic order. Its competing phases and elements may have used any of our builds. Put on one zero, their energies agreed within 0.13 meV per atom in nine of ten, but about one magnetic run in fifty ended in another state."}, "notes": ["The moments are spins alone, and a site's is that within a sphere whose radius is about 0.4 of its atom's shortest bond.", "A label such as Nb1 counts that element's sites, in the structure's order.", "Without a U, r²SCAN can turn an insulating oxide or halide with moments into a metal.", "r²SCAN can give a metal moments that are too large, or that the real one lacks, and can choose the wrong order."], "caution": "Some of these results are doubtful; see the notes after them.", "structure": {"cell": {"a": 9.162, "b": 10.303, "c": 5.932}, "sites": [["Li", "2a", 0, 0, 0], ["Nb", "4g", 0.1201, 0.3332, 0], ["Nb", "4h", 0.1118, 0.8385, 0.5], ["Nb", "8i", 0.1291, 0.5763, 0.2344], ["O", "2b", 0, 0, 0.5], ["O", "2d", 0, 0.5, 0.5], ["O", "4g", 0.236, 0.151, 0], ["O", "4h", 0.2344, 0.6785, 0.5], ["O", "8i", 0.0052, 0.7508, 0.2503], ["O", "8i", 0.2426, 0.9106, 0.251]], "relaxed_in": "r²SCAN", "starting_structure": "a calculated one from the Materials Project"}, "values": {"magnetic_order": "ferromagnetic", "kind_of_order_is_decided_in_this_method": false, "net_moment_μB_per_formula_unit": 1.0, "magnetisation_T": 0.042, "site_moments_μB": {"Nb1": 0.04, "Nb3": 0.07}, "spin_polarisation_at_fermi_level_percent": -79, "whole_band_gap_of_the_insulating_spin_eV": 0.46, "list_of_orders": [{"order": "parallel spins", "energy_meV_per_magnetic_atom": 0}, {"order": "no moments", "energy_meV_per_magnetic_atom": 5.7}]}, "ground_state": {"method": "r²SCAN", "program": "dft", "energy_above_hull_meV_per_atom": 55}, "notes_on_the_results": {"notes": ["By their coarse meshes of k-points, the list's energies can be several meV off.", "The polarisation is averaged over about 0.1 eV, and is negative since it favours the minority spin.", "The magnetic order is undecided, since the lowest states are too close to rank with confidence. One of them has no moments, and the values are for another. The pairs that O bridges at over 140° are Nb–O–Nb at 4.24 Å (180°).", "No state is clearly lower than this one, of those found from ten collinear starts. The list's distances and energies, per magnetic atom, are from rougher runs with fewer k-points, on the structure relaxed from parallel spins. With the two compared states relaxed and with the full k-points, the best other state lies 3.7 meV per magnetic atom higher. One rougher run, whose opposed spins are slight within the atomic spheres, ended 2.0 meV per magnetic atom above parallel spins, and isn't counted among the other states. The atoms that count as magnetic here are 3/4 of the Nb.", "It is a half-metal, with its gap in the majority spin. The polarisation's average reaches an edge of that gap, so the polarisation isn't a half-metal's 100% in the other spin, and the crystal may only be near one."]}}